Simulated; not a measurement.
{"material": "PtGe on AlGaSb₂(001)", "family": "semiconductors under one contact", "design": {"semiconductor": "AlGaSb2", "face": "(001)", "contact": "PtGe"}, "name": "PtGe on AlGaSb₂(001)", "semiconductor": "AlGaSb2", "semiconductor_face": "(001)", "contact": "PtGe", "contact_structure": "MnP type", "contact_space_group": "Pnma", "spin": "none, so any magnetic order is left out", "terminating_element": null, "segregated_element": null, "method": "Periodic cells of alternating semiconductor and contact, each with two interfaces and its own orientation of the contact, which takes the strain. The learned potential PET-MAD chose each cell's endings and arrangement. Our DFT code then relaxed all but the semiconductor's middle in r²SCAN (PAW, 480 eV). A barrier joins r²SCAN's Fermi level to the bulk's HSE06 band edges through the electrostatic potential in that middle, with spin–orbit coupling in the valence edge. It and the interface energy are means of the cell's two interfaces. The interface energy is against the bulk semiconductor and the strained contact, whose strain energy is the learned potential's, at the chemical potentials given, which are in the middle of any range that is left free, and against the pure element for any added atoms. That with no reservoir has each cell at the potentials that favour it least, of those that the two crystals allow with the difference between the two mixed elements held as given. A relaxation has settled once its forces are under 0.12 eV/Å and the next step promises under 0.03 eV, or once they are under 0.35 eV/Å and two steps have gained under 0.03 eV.", "check_against_measurements": {"summary": "The calculated electron barriers were compared with 84 published values, for cleanly laid metals and a few silicides on 16 semiconductors, and their difference between two semiconductors under one contact was 0.42 eV off (root mean square), or 0.38 eV without two partly finished cases. Diamond, SiC, GaN and ZnO were then set aside, as their barriers had been 0.6 to 1.2 eV off in separate checks of changing the contact, and on the other eleven it was 0.30 eV off, against 0.58 eV for predicting none, with barriers that were 0.16 eV too low on average, and nearly 0.4 eV on ZnS, ZnTe and CdTe. The difference between two contacts on one III–V crystal was worse than predicting none, and so was that between two nitrides or other such compounds on Si or Ge. On Ge, counting a later comparison, six of the seven contacts that were calculated under 0.35 eV measure 0.49 to 0.60. The ordered alloys, InAs, GaSb, AlSb, AlP, BP, BAs, BeTe, CdSe, the polar faces of CdS, compound contacts on any of these but Si and Ge, hole barriers, interface energies and the effect of changing the face are unchecked.", "properties": {"electron barrier": {"bar": "missed, with an error in a change of 0.42 eV, against a bar of 0.40 and 1.50 for predicting no change, once two partly finished cases are counted", "least_change_taken_as_resolved": "0.45 eV"}}, "failed": {"a barrier's change between two contacts on one III–V crystal": "an error in a change of 0.22 eV, against a bar of 0.40 and 0.17 for predicting no change", "a barrier's change between two nitrides or other such compounds on Si or Ge": "an error in a change of 0.36 eV, against a bar of 0.40 and 0.26 for predicting no change"}}, "notes": ["every interface is clean and at 0 K; the search lets the outer 3 to 4 Å of each crystal mix, which for a reactive metal can take up most or all of the contact, as that may be only 11 Å thick", "the search is short and can miss the lowest arrangement, and the barriers have no image lowering or band bending", "the k-mesh is shifted to leave out the zone's centre, so states at a band's very edge aren't sampled; a negative barrier means that the Fermi level lies in the band, and its size is rough", "VASP supplied the band edges' small steps from the k-mesh to the true extrema, and the spin–orbit shift", "the two mixed elements' chemical potentials differ as the energies of formation of AlSb and GaSb do, or as nearly as the contact allows", "AlGaSb₂ is an ordered crystal, which stands for the alloy with equal parts", "a parent compound's calculated gap is 0.2 to 0.4 eV too narrow, so this crystal's is probably narrower than the real alloy's"], "caution": "Some of these results are doubtful; see the notes after them.", "electron_barrier_eV": 0.53, "hole_barrier_eV": 0.32, "hse06_band_gap_eV": 0.85, "interface_energy_J_per_m2": 0.03, "interface_energy_with_no_reservoir_J_per_m2": 0.56, "values_are": "means over the cells", "cells_without_a_result": 0, "barrier_standard_error_eV": 0.1, "barrier_standard_error_is": "from the 0.14 eV by which such a contact's cells usually scatter", "chemical_potentials_against_the_elements_eV": {"Al": -0.3, "Ga": -0.23, "Sb": -0.23, "Pt": -0.47, "Ge": -0.47}, "cells": [{"contact_face": "(010)", "contact_strains_percent": [6.8, 0.7], "area_angstrom2": 38.0, "formula": "Al10Ga8Ge14Pt20Sb18", "electron_barrier_eV": 0.57, "hole_barrier_eV": 0.28, "interface_energy_J_per_m2": -0.19, "rough_electron_barriers_at_the_semiconductors_upper_and_lower_faces_from_the_field_in_its_middle_eV": [0.69, 0.46], "k_mesh": [4, 4, 1], "largest_force_eV_per_angstrom": 0.099, "relaxation_settled": true, "thickest_mixed_layer_angstrom": 1.8, "contact_atoms": 34, "contact_atoms_over_3.6_angstrom_from_the_semiconductors": 18, "structure_from_the_learned_potential": {"lattice_angstrom": [[4.358, 4.358, 0.0], [-4.358, 4.358, 0.0], [0.33, 0.635, 41.111]], "species": ["Pt", "Pt", "Ge", "Ge", "Pt", "Sb", "Sb", "Pt", "Al", "Al", "Sb", "Sb", "Ga", "Ga", "Sb", "Sb", "Al", "Al", "Sb", "Sb", "Ga", "Ga", "Sb", "Sb", "Al", "Al", "Sb", "Sb", "Ga", "Ga", "Sb", "Sb", "Al", "Al", "Sb", "Sb", "Ga", "Ga", "Sb", "Sb", "Pt", "Pt", "Al", "Pt", "Al", "Pt", "Pt", "Ge", "Pt", "Ge", "Pt", "Ge", "Ge", "Pt", "Ge", "Pt", "Pt", "Ge", "Pt", "Ge", "Ge", "Pt", "Ge", "Pt", "Pt", "Ge", "Pt", "Ge", "Ge", "Pt"], "cartesian_positions_angstrom": [[-2.428, 4.204, -14.602], [-0.805, 6.921, -14.492], [1.737, 6.022, -14.467], [1.017, 2.245, -14.297], [2.028, 4.389, -12.598], [-0.713, 4.806, -12.518], [-4.012, 4.018, -12.393], [0.038, 2.272, -11.962], [2.056, 6.269, -11.004], [2.299, 2.442, -10.916], [0.01, 2.178, -9.225], [0.032, 6.526, -9.208], [0.014, -0.016, -7.704], [-0.018, 4.357, -7.7], [2.179, 4.358, -6.152], [-2.179, 4.358, -6.152], [2.179, 2.179, -4.608], [2.179, 6.537, -4.608], [0.0, 6.537, -3.064], [0.0, 2.179, -3.064], [0.0, 0.0, -1.532], [0.0, 4.358, -1.532], [2.179, 4.358, 0.0], [-2.179, 4.358, 0.0], [2.179, 2.179, 1.544], [2.179, 6.537, 1.544], [0.0, 6.537, 3.088], [0.0, 2.179, 3.088], [0.0, 0.0, 4.62], [0.0, 4.358, 4.62], [2.179, 4.358, 6.152], [-2.179, 4.358, 6.152], [2.172, 2.201, 7.726], [2.161, 6.519, 7.675], [-0.049, 2.221, 9.232], [0.028, 6.598, 9.241], [-4.006, 4.444, 10.843], [-0.362, 4.439, 10.842], [2.057, 6.47, 12.46], [1.442, 3.013, 12.538], [-2.132, 4.789, 12.601], [-0.33, 7.645, 13.002], [-0.312, 5.6, 14.394], [-0.53, 3.104, 14.428], [0.446, 0.726, 14.473], [2.195, 4.805, 14.579], [-0.465, 7.482, 16.125], [1.333, 2.906, 16.139], [-2.116, 4.822, 16.216], [1.964, 6.685, 16.142], [2.221, 4.844, 17.899], [0.367, 0.651, 17.908], [-0.255, 5.692, 17.9], [-0.418, 3.158, 17.964], [2.028, 6.629, 19.65], [-0.465, 7.474, 19.68], [-2.164, 4.796, 19.643], [1.383, 2.946, 19.678], [2.251, 4.85, 21.41], [0.435, 0.652, 21.43], [-0.26, 5.642, 21.407], [-0.437, 3.141, 21.434], [2.032, 6.647, 23.161], [-0.474, 7.472, 23.11], [-2.154, 4.802, 23.241], [1.362, 2.933, 23.191], [2.166, 4.815, 24.872], [0.317, 0.642, 24.921], [-0.246, 5.708, 24.92], [-0.405, 3.121, 24.985]]}, "structure_relaxed_in_r2scan": {"lattice_angstrom": [[4.358, 4.358, 0.0], [-4.358, 4.358, 0.0], [0.314, 0.701, 41.111]], "species": ["Pt", "Pt", "Ge", "Ge", "Pt", "Sb", "Sb", "Pt", "Al", "Al", "Sb", "Sb", "Ga", "Ga", "Sb", "Sb", "Al", "Al", "Sb", "Sb", "Ga", "Ga", "Sb", "Sb", "Al", "Al", "Sb", "Sb", "Ga", "Ga", "Sb", "Sb", "Al", "Al", "Sb", "Sb", "Ga", "Ga", "Sb", "Sb", "Pt", "Pt", "Al", "Pt", "Al", "Pt", "Pt", "Ge", "Pt", "Ge", "Pt", "Ge", "Ge", "Pt", "Ge", "Pt", "Pt", "Ge", "Pt", "Ge", "Ge", "Pt", "Ge", "Pt", "Pt", "Ge", "Pt", "Ge", "Ge", "Pt"], "cartesian_positions_angstrom": [[-2.419, 4.168, -14.601], [-0.755, 6.83, -14.448], [1.805, 6.009, -14.417], [1.047, 2.232, -14.339], [2.045, 4.382, -12.522], [-0.741, 4.86, -12.491], [-4.0, 4.039, -12.37], [0.043, 2.31, -12.041], [2.094, 6.253, -10.951], [2.27, 2.446, -10.857], [0.054, 2.194, -9.22], [0.049, 6.539, -9.191], [0.015, 0.0, -7.687], [-0.025, 4.366, -7.68], [2.179, 4.358, -6.152], [-2.179, 4.358, -6.152], [2.179, 2.179, -4.608], [2.179, 6.537, -4.608], [0.0, 6.537, -3.064], [0.0, 2.179, -3.064], [0.0, 0.0, -1.532], [0.0, 4.358, -1.532], [2.179, 4.358, 0.0], [-2.179, 4.358, 0.0], [2.179, 2.179, 1.544], [2.179, 6.537, 1.544], [0.0, 6.537, 3.088], [0.0, 2.179, 3.088], [0.0, 0.0, 4.62], [0.0, 4.358, 4.62], [2.179, 4.358, 6.152], [-2.179, 4.358, 6.152], [2.187, 2.2, 7.714], [2.164, 6.51, 7.659], [-0.048, 2.192, 9.224], [0.04, 6.578, 9.252], [-3.945, 4.431, 10.796], [-0.431, 4.409, 10.784], [2.104, 6.534, 12.43], [1.412, 3.092, 12.52], [-2.154, 4.853, 12.598], [-0.32, 7.625, 12.959], [-0.314, 5.624, 14.4], [-0.506, 3.136, 14.423], [0.415, 0.727, 14.448], [2.214, 4.813, 14.526], [-0.473, 7.512, 16.14], [1.352, 2.925, 16.128], [-2.147, 4.813, 16.149], [1.951, 6.659, 16.132], [2.223, 4.88, 17.949], [0.372, 0.648, 17.888], [-0.274, 5.7, 17.892], [-0.426, 3.169, 17.904], [2.031, 6.671, 19.656], [-0.47, 7.461, 19.705], [-2.176, 4.829, 19.635], [1.352, 2.967, 19.656], [2.226, 4.857, 21.385], [0.419, 0.628, 21.439], [-0.281, 5.635, 21.415], [-0.439, 3.133, 21.433], [2.041, 6.622, 23.183], [-0.468, 7.454, 23.129], [-2.147, 4.805, 23.237], [1.367, 2.949, 23.185], [2.164, 4.822, 24.975], [0.32, 0.619, 24.921], [-0.241, 5.698, 24.941], [-0.421, 3.098, 24.968]]}}, {"contact_face": "(100)", "contact_strains_percent": [0.7, -0.4], "area_angstrom2": 114.0, "formula": "Al31Ga25Ge40Pt50Sb48", "electron_barrier_eV": 0.48, "hole_barrier_eV": 0.37, "interface_energy_J_per_m2": 0.24, "k_mesh": [4, 2, 1], "largest_force_eV_per_angstrom": 0.052, "relaxation_settled": true, "thickest_mixed_layer_angstrom": 3.0, "contact_atoms": 90, "contact_atoms_over_3.6_angstrom_from_the_semiconductors": 51, "structure_from_the_learned_potential": {"lattice_angstrom": [[4.358, 4.358, 0.0], [-13.075, 13.075, 0.0], [-3.024, 6.871, 38.679]], "species": ["Pt", "Pt", "Pt", "Pt", "Pt", "Pt", "Pt", "Pt", "Pt", "Pt", "Ge", "Ge", "Ge", "Ge", "Ge", "Ge", "Ge", "Ge", "Ge", "Ge", "Pt", "Pt", "Pt", "Pt", "Pt", "Pt", "Pt", "Pt", "Pt", "Ga", "Al", "Al", "Al", "Al", "Al", "Al", "Sb", "Sb", "Sb", "Sb", "Sb", "Sb", "Ga", "Ga", "Ga", "Ga", "Ga", "Ga", "Sb", "Sb", "Sb", "Sb", "Sb", "Sb", "Al", "Al", "Al", "Al", "Al", "Al", "Sb", "Sb", "Sb", "Sb", "Sb", "Sb", "Ga", "Ga", "Ga", "Ga", "Ga", "Ga", "Sb", "Sb", "Sb", "Sb", "Sb", "Sb", "Al", "Al", "Al", "Al", "Al", "Al", "Sb", "Sb", "Sb", "Sb", "Sb", "Sb", "Ga", "Ga", "Ga", "Ga", "Ga", "Ga", "Sb", "Sb", "Sb", "Sb", "Sb", "Sb", "Al", "Al", "Al", "Al", "Al", "Al", "Sb", "Sb", "Sb", "Sb", "Sb", "Sb", "Ga", "Ga", "Ga", "Ga", "Sb", "Ga", "Ga", "Pt", "Sb", "Sb", "Pt", "Pt", "Al", "Sb", "Sb", "Al", "Al", "Al", "Pt", "Al", "Sb", "Al", "Pt", "Al", "Pt", "Pt", "Pt", "Pt", "Pt", "Pt", "Ge", "Ge", "Ge", "Ge", "Ge", "Ge", "Ge", "Ge", "Ge", "Ge", "Pt", "Pt", "Pt", "Pt", "Pt", "Pt", "Pt", "Pt", "Pt", "Pt", "Ge", "Ge", "Ge", "Ge", "Ge", "Ge", "Ge", "Ge", "Ge", "Ge", "Pt", "Pt", "Pt", "Pt", "Pt", "Pt", "Pt", "Pt", "Pt", "Pt", "Ge", "Ge", "Ge", "Ge", "Ge", "Ge", "Ge", "Ge", "Ge", "Ge"], "cartesian_positions_angstrom": [[-6.502, 13.612, -15.157], [-7.785, 9.648, -15.143], [-1.24, 8.499, -15.062], [-10.384, 12.214, -15.124], [-2.533, 4.464, -15.086], [1.423, 5.749, -15.163], [0.04, 1.734, -14.985], [-5.155, 7.095, -14.876], [-3.71, 11.038, -14.878], [-9.024, 16.24, -14.889], [1.71, 3.484, -14.119], [-0.754, 6.205, -14.028], [-6.046, 11.393, -14.031], [-8.748, 14.012, -13.823], [-3.536, 8.797, -13.714], [-1.827, 2.599, -13.293], [-9.655, 10.44, -13.267], [-4.306, 5.136, -13.069], [-7.011, 7.877, -12.868], [-12.615, 13.205, -12.852], [-7.368, 10.237, -12.365], [-1.71, 7.894, -12.277], [-6.919, 13.154, -12.307], [-1.96, 4.895, -12.304], [-10.278, 12.726, -12.314], [0.544, 2.807, -12.091], [-4.478, 10.656, -12.02], [-4.707, 7.353, -11.986], [0.725, 5.858, -11.839], [2.596, 4.275, -11.475], [-2.168, 10.041, -11.154], [-6.642, 15.174, -10.855], [-10.794, 14.587, -10.859], [-2.13, 3.076, -10.662], [-6.454, 11.591, -10.5], [-2.273, 6.424, -10.425], [0.017, 2.172, -9.302], [-8.745, 10.838, -9.316], [-4.182, 10.893, -9.255], [0.047, 6.514, -9.172], [-4.611, 6.596, -9.244], [-8.763, 15.253, -9.235], [-4.319, 13.127, -7.696], [-8.72, 13.032, -7.724], [-0.008, 8.735, -7.692], [-4.399, 8.742, -7.694], [-0.031, -0.034, -7.697], [0.047, 4.318, -7.681], [-6.537, 13.075, -6.152], [-10.896, 13.075, -6.152], [-2.179, 8.716, -6.152], [-6.537, 8.716, -6.152], [2.179, 4.358, -6.152], [-2.179, 4.358, -6.152], [-6.537, 10.896, -4.608], [-6.537, 15.254, -4.608], [-2.179, 6.537, -4.608], [-2.179, 10.896, -4.608], [2.179, 2.179, -4.608], [2.179, 6.537, -4.608], [-4.358, 10.896, -3.064], [-8.716, 10.896, -3.064], [0.0, 6.537, -3.064], [-4.358, 6.537, -3.064], [-8.716, 15.254, -3.064], [0.0, 2.179, -3.064], [-4.358, 13.075, -1.532], [-8.716, 13.075, -1.532], [0.0, 8.716, -1.532], [-4.358, 8.716, -1.532], [0.0, 0.0, -1.532], [0.0, 4.358, -1.532], [-6.537, 13.075, 0.0], [-10.896, 13.075, 0.0], [-2.179, 8.716, 0.0], [-6.537, 8.716, 0.0], [2.179, 4.358, 0.0], [-2.179, 4.358, 0.0], [-6.537, 10.896, 1.544], [-6.537, 15.254, 1.544], [-2.179, 6.537, 1.544], [-2.179, 10.896, 1.544], [2.179, 2.179, 1.544], [2.179, 6.537, 1.544], [-4.358, 10.896, 3.088], [-8.716, 10.896, 3.088], [0.0, 6.537, 3.088], [-4.358, 6.537, 3.088], [-8.716, 15.254, 3.088], [0.0, 2.179, 3.088], [-4.358, 13.075, 4.62], [-8.716, 13.075, 4.62], [0.0, 8.716, 4.62], [-4.358, 8.716, 4.62], [0.0, 0.0, 4.62], [0.0, 4.358, 4.62], [-6.537, 13.075, 6.152], [-10.896, 13.075, 6.152], [-2.179, 8.716, 6.152], [-6.537, 8.716, 6.152], [2.179, 4.358, 6.152], [-2.179, 4.358, 6.152], [-6.567, 10.908, 7.701], [-6.497, 15.278, 7.772], [-2.229, 6.528, 7.666], [-2.333, 10.897, 7.65], [2.277, 2.142, 7.684], [2.117, 6.542, 7.678], [0.012, 2.284, 9.081], [-4.475, 6.578, 9.07], [-4.43, 11.033, 9.281], [-0.051, 6.347, 9.251], [-8.691, 15.194, 9.332], [-8.639, 10.948, 9.368], [3.528, 4.37, 10.526], [-4.356, 8.737, 10.564], [1.036, 4.325, 10.778], [-4.508, 13.162, 10.992], [-4.114, 4.364, 10.924], [-8.189, 13.078, 11.069], [-2.257, 8.463, 11.694], [0.253, 2.045, 11.74], [-10.797, 11.759, 12.271], [-6.24, 8.852, 12.476], [-0.038, 6.078, 12.437], [-6.29, 13.484, 12.68], [2.387, 6.101, 12.837], [-10.353, 15.289, 12.865], [-2.647, 6.041, 12.891], [-12.992, 13.173, 13.228], [-6.992, 11.262, 13.532], [0.205, 3.879, 13.546], [-8.932, 13.088, 13.64], [-4.312, 12.6, 13.904], [-2.266, 9.432, 14.093], [0.58, 7.342, 14.46], [-4.82, 10.308, 14.589], [-7.341, 14.602, 14.751], [2.45, 4.127, 14.769], [-9.125, 10.451, 14.955], [-6.381, 7.631, 15.0], [-11.484, 12.712, 15.07], [-4.106, 5.384, 15.076], [-1.339, 2.605, 15.092], [-3.964, 7.822, 15.821], [1.092, 2.169, 15.862], [-1.724, 4.859, 15.993], [-6.838, 10.053, 16.047], [-9.226, 12.778, 16.118], [-3.469, 10.929, 16.777], [-8.536, 16.224, 16.848], [-5.853, 13.645, 16.894], [1.848, 5.65, 16.803], [-0.77, 8.418, 16.898], [-0.404, 6.095, 17.65], [-5.646, 11.399, 17.874], [2.253, 3.403, 17.76], [-8.128, 14.003, 17.893], [-11.183, 13.567, 17.857], [-6.053, 8.362, 17.818], [-8.555, 10.995, 17.924], [-3.367, 5.678, 17.893], [-3.013, 8.726, 17.898], [-0.742, 3.044, 17.888], [-3.036, 3.398, 18.885], [-5.657, 6.071, 18.933], [-8.282, 8.681, 18.978], [-10.836, 11.321, 18.976], [-0.399, 0.792, 18.909], [-2.17, 6.902, 19.673], [-4.8, 9.548, 19.656], [-7.387, 12.195, 19.777], [-10.002, 14.774, 19.694], [0.46, 4.295, 19.634], [-3.905, 5.182, 20.788], [-6.478, 7.844, 20.68], [-9.109, 10.492, 20.8], [-11.709, 13.056, 20.806], [-1.266, 2.592, 20.711], [0.085, 6.542, 20.668], [-2.528, 9.167, 20.766], [-5.136, 11.809, 20.796], [-7.747, 14.46, 20.802], [2.717, 3.972, 20.697], [-1.641, 4.854, 21.805], [-4.183, 7.45, 21.797], [-6.841, 10.104, 21.849], [-9.437, 12.793, 21.926], [1.015, 2.231, 21.812], [-0.691, 8.301, 22.625], [-3.314, 10.918, 22.526], [-5.958, 13.643, 22.65], [-8.513, 16.192, 22.646], [1.886, 5.716, 22.537]]}, "structure_relaxed_in_r2scan": {"lattice_angstrom": [[4.358, 4.358, 0.0], [-13.075, 13.075, 0.0], [-3.011, 6.886, 38.643]], "species": ["Pt", "Pt", "Pt", "Pt", "Pt", "Pt", "Pt", "Pt", "Pt", "Pt", "Ge", "Ge", "Ge", "Ge", "Ge", "Ge", "Ge", "Ge", "Ge", "Ge", "Pt", "Pt", "Pt", "Pt", "Pt", "Pt", "Pt", "Pt", "Pt", "Ga", "Al", "Al", "Al", "Al", "Al", "Al", "Sb", "Sb", "Sb", "Sb", "Sb", "Sb", "Ga", "Ga", "Ga", "Ga", "Ga", "Ga", "Sb", "Sb", "Sb", "Sb", "Sb", "Sb", "Al", "Al", "Al", "Al", "Al", "Al", "Sb", "Sb", "Sb", "Sb", "Sb", "Sb", "Ga", "Ga", "Ga", "Ga", "Ga", "Ga", "Sb", "Sb", "Sb", "Sb", "Sb", "Sb", "Al", "Al", "Al", "Al", "Al", "Al", "Sb", "Sb", "Sb", "Sb", "Sb", "Sb", "Ga", "Ga", "Ga", "Ga", "Ga", "Ga", "Sb", "Sb", "Sb", "Sb", "Sb", "Sb", "Al", "Al", "Al", "Al", "Al", "Al", "Sb", "Sb", "Sb", "Sb", "Sb", "Sb", "Ga", "Ga", "Ga", "Ga", "Sb", "Ga", "Ga", "Pt", "Sb", "Sb", "Pt", "Pt", "Al", "Sb", "Sb", "Al", "Al", "Al", "Pt", "Al", "Sb", "Al", "Pt", "Al", "Pt", "Pt", "Pt", "Pt", "Pt", "Pt", "Ge", "Ge", "Ge", "Ge", "Ge", "Ge", "Ge", "Ge", "Ge", "Ge", "Pt", "Pt", "Pt", "Pt", "Pt", "Pt", "Pt", "Pt", "Pt", "Pt", "Ge", "Ge", "Ge", "Ge", "Ge", "Ge", "Ge", "Ge", "Ge", "Ge", "Pt", "Pt", "Pt", "Pt", "Pt", "Pt", "Pt", "Pt", "Pt", "Pt", "Ge", "Ge", "Ge", "Ge", "Ge", "Ge", "Ge", "Ge", "Ge", "Ge"], "cartesian_positions_angstrom": [[-6.48, 13.611, -15.138], [-7.794, 9.634, -15.175], [-1.282, 8.501, -15.033], [-10.388, 12.208, -15.083], [-2.554, 4.437, -15.074], [1.418, 5.76, -15.121], [0.014, 1.734, -14.971], [-5.165, 7.098, -14.875], [-3.684, 11.019, -14.857], [-9.02, 16.223, -14.862], [1.696, 3.47, -14.119], [-0.757, 6.201, -14.012], [-6.012, 11.398, -14.049], [-8.724, 14.012, -13.772], [-3.537, 8.798, -13.678], [-1.837, 2.584, -13.249], [-9.628, 10.459, -13.283], [-4.295, 5.123, -13.045], [-7.029, 7.87, -12.856], [-12.598, 13.203, -12.867], [-7.336, 10.238, -12.418], [-1.7, 7.899, -12.254], [-6.853, 13.127, -12.309], [-1.944, 4.902, -12.286], [-10.288, 12.743, -12.296], [0.541, 2.812, -12.079], [-4.472, 10.654, -12.003], [-4.739, 7.344, -12.008], [0.734, 5.794, -11.786], [2.625, 4.249, -11.505], [-2.176, 10.031, -11.147], [-6.623, 15.141, -10.877], [-10.812, 14.582, -10.835], [-2.167, 3.081, -10.666], [-6.497, 11.535, -10.498], [-2.285, 6.423, -10.42], [-0.01, 2.176, -9.301], [-8.784, 10.867, -9.26], [-4.219, 10.905, -9.245], [0.025, 6.513, -9.15], [-4.636, 6.614, -9.253], [-8.75, 15.239, -9.237], [-4.315, 13.123, -7.69], [-8.724, 13.039, -7.698], [-0.007, 8.749, -7.692], [-4.397, 8.753, -7.693], [-0.027, -0.042, -7.703], [0.049, 4.313, -7.678], [-6.537, 13.075, -6.152], [-10.896, 13.075, -6.152], [-2.179, 8.716, -6.152], [-6.537, 8.716, -6.152], [2.179, 4.358, -6.152], [-2.179, 4.358, -6.152], [-6.537, 10.896, -4.608], [-6.537, 15.254, -4.608], [-2.179, 6.537, -4.608], [-2.179, 10.896, -4.608], [2.179, 2.179, -4.608], [2.179, 6.537, -4.608], [-4.358, 10.896, -3.064], [-8.716, 10.896, -3.064], [0.0, 6.537, -3.064], [-4.358, 6.537, -3.064], [-8.716, 15.254, -3.064], [0.0, 2.179, -3.064], [-4.358, 13.075, -1.532], [-8.716, 13.075, -1.532], [0.0, 8.716, -1.532], [-4.358, 8.716, -1.532], [0.0, 0.0, -1.532], [0.0, 4.358, -1.532], [-6.537, 13.075, 0.0], [-10.896, 13.075, 0.0], [-2.179, 8.716, 0.0], [-6.537, 8.716, 0.0], [2.179, 4.358, 0.0], [-2.179, 4.358, 0.0], [-6.537, 10.896, 1.544], [-6.537, 15.254, 1.544], [-2.179, 6.537, 1.544], [-2.179, 10.896, 1.544], [2.179, 2.179, 1.544], [2.179, 6.537, 1.544], [-4.358, 10.896, 3.088], [-8.716, 10.896, 3.088], [0.0, 6.537, 3.088], [-4.358, 6.537, 3.088], [-8.716, 15.254, 3.088], [0.0, 2.179, 3.088], [-4.358, 13.075, 4.62], [-8.716, 13.075, 4.62], [0.0, 8.716, 4.62], [-4.358, 8.716, 4.62], [0.0, 0.0, 4.62], [0.0, 4.358, 4.62], [-6.537, 13.075, 6.152], [-10.896, 13.075, 6.152], [-2.179, 8.716, 6.152], [-6.537, 8.716, 6.152], [2.179, 4.358, 6.152], [-2.179, 4.358, 6.152], [-6.559, 10.907, 7.702], [-6.492, 15.269, 7.784], [-2.243, 6.534, 7.676], [-2.336, 10.896, 7.653], [2.269, 2.144, 7.71], [2.118, 6.544, 7.674], [-0.014, 2.316, 9.102], [-4.488, 6.567, 9.084], [-4.431, 11.039, 9.282], [-0.036, 6.291, 9.217], [-8.684, 15.169, 9.357], [-8.624, 10.936, 9.387], [3.529, 4.369, 10.519], [-4.365, 8.744, 10.58], [1.045, 4.341, 10.805], [-4.488, 13.152, 11.028], [-4.116, 4.312, 10.894], [-8.168, 13.049, 11.092], [-2.262, 8.461, 11.693], [0.251, 2.065, 11.745], [-10.81, 11.781, 12.297], [-6.236, 8.873, 12.494], [-0.026, 6.044, 12.481], [-6.281, 13.487, 12.699], [2.401, 6.093, 12.862], [-10.345, 15.302, 12.877], [-2.644, 6.012, 12.868], [-12.992, 13.209, 13.238], [-7.011, 11.276, 13.584], [0.191, 3.854, 13.56], [-8.932, 13.089, 13.649], [-4.298, 12.598, 13.907], [-2.239, 9.474, 14.075], [0.649, 7.415, 14.383], [-4.81, 10.302, 14.548], [-7.329, 14.574, 14.791], [2.437, 4.145, 14.748], [-9.107, 10.41, 14.983], [-6.35, 7.633, 15.01], [-11.456, 12.684, 15.038], [-4.094, 5.384, 15.079], [-1.35, 2.628, 15.124], [-3.905, 7.864, 15.742], [1.074, 2.178, 15.889], [-1.738, 4.871, 16.022], [-6.799, 10.04, 16.036], [-9.24, 12.736, 16.14], [-3.456, 10.938, 16.766], [-8.539, 16.225, 16.83], [-5.851, 13.621, 16.901], [1.79, 5.672, 16.78], [-0.784, 8.434, 16.909], [-0.444, 6.095, 17.693], [-5.64, 11.375, 17.88], [2.238, 3.435, 17.742], [-8.145, 13.981, 17.88], [-11.184, 13.581, 17.825], [-6.078, 8.368, 17.864], [-8.548, 10.966, 17.933], [-3.389, 5.716, 17.892], [-3.061, 8.721, 17.877], [-0.762, 3.067, 17.909], [-3.047, 3.426, 18.898], [-5.651, 6.082, 18.939], [-8.29, 8.675, 18.992], [-10.839, 11.322, 18.968], [-0.392, 0.814, 18.881], [-2.174, 6.914, 19.666], [-4.794, 9.557, 19.666], [-7.375, 12.21, 19.751], [-9.981, 14.788, 19.65], [0.46, 4.318, 19.624], [-3.919, 5.192, 20.806], [-6.478, 7.835, 20.692], [-9.088, 10.48, 20.802], [-11.698, 13.067, 20.772], [-1.265, 2.609, 20.723], [0.091, 6.554, 20.67], [-2.523, 9.182, 20.735], [-5.122, 11.819, 20.796], [-7.726, 14.476, 20.804], [2.732, 3.993, 20.656], [-1.655, 4.87, 21.819], [-4.181, 7.454, 21.801], [-6.842, 10.1, 21.845], [-9.426, 12.794, 21.893], [1.017, 2.23, 21.775], [-0.701, 8.292, 22.608], [-3.309, 10.928, 22.528], [-5.96, 13.64, 22.628], [-8.507, 16.218, 22.606], [1.891, 5.74, 22.538]]}}], "notes_on_the_results": {"notes": ["in all of its cells the two crystals have mixed, so the interface isn't abrupt: the barrier there is that of the mixed layer found, and not of the contact's own crystal and face, and the interface energy includes the heat of that reaction, as far as this thin cell and short search let it go", "the search could add or remove atoms at the chemical potentials given, as if from a reservoir, and the interface energy includes what that gained; had the two crystals been their only source, with pure elements left over or the alloy's proportions shifted, the same cells would give 0.56 J/m², or less if those elements reacted in turn", "along (001) this ordered alloy is a stack of pure planes, and the search tried only three of each face's four endings, so which parent compound's layer meets the contact, and a surplus of up to a plane, may come from that limit or from only a slight preference"]}, "run_times": ["structure search with the learned potential PET-MAD, 4 runs (70 to 199 atoms): 371 to 1,670 s each on 16 vCPUs (AMD EPYC).", "r²SCAN relaxation in our DFT code (70 atoms): 61 s on 16 vCPUs (AMD EPYC).", "r²SCAN single point in our DFT code (70 atoms): 249 s on 16 vCPUs (AMD EPYC).", "r²SCAN relaxation in our DFT code (194 atoms): 147 s on 60 vCPUs (AMD EPYC).", "r²SCAN single point in our DFT code (194 atoms): 125 s on 60 vCPUs (AMD EPYC)."]}